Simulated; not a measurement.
{"formula": "CuAl2", "space_group": "I4/mcm", "property": "vacancy", "of": {"defect": "Cu vacancy", "charge": 0}, "method": {"name": "r²SCAN supercell, relaxed in a fixed cell", "program": "dft", "known_error": "In 25 pure metals the vacancy's energy was 0.3 eV from the measured one on average and up to 1.1 eV off; no alloy or metallic compound was checked, and of magnetic compounds only two oxides, whose O vacancies were 0.3 and 0.9 eV too high."}, "notes": ["It is in a supercell of 48 atoms that repeats every 9.6 Å.", "In the compound the chemical potential of Cu is at most its element's, and wherever it is lower, the vacancy costs less by as much.", "The remaining notes are on the crystal's structure and ground state.", "A real form can lie above another if it is made at high pressure or temperature. DFT can also misrank two forms, as r²SCAN puts rutile above anatase, and hcp Co above bcc."], "values": {"formation_energy_with_its_atom_put_in_its_element_eV": 1.13, "the_same_with_no_atom_moved_eV": 1.27, "element_as": "fcc Cu (space group Fm-3m)", "change_of_net_moment_muB": 0.0}, "structure": {"cell": {"a": 5.997, "c": 4.805}, "sites": [["Cu", "4a", 0, 0, 0.25], ["Al", "8h", 0.1593, 0.6593, 0]], "relaxed_in": "r²SCAN", "starting_structure": "a measured one from the Crystallography Open Database"}, "ground_state": {"method": "r²SCAN", "program": "dft", "energy_above_hull_meV_per_atom": 52, "magnetic_order": "none"}, "notes_on_the_results": {"notes": ["Relaxing moves the nearest atoms: 2 Cu by 0.06 Å inwards on average; 8 Al by 0.06 Å inwards on average.", "A learned potential (PET-OMat) gave DFT its first guess, and found no other low minimum by pushing the atoms around this vacancy.", "The remaining notes are on the crystal's structure and ground state.", "The crystal lies 52 meV per atom above another structure of this formula, one from the Materials Project in space group Fm-3m."]}, "run_times": {"this_property": ["The learned potential PET-OMat, relaxations of a supercell with a vacancy (47 atoms, 1 defect position): 25 s on 16 vCPUs (AMD EPYC).", "r²SCAN relaxation in a fixed cell, 2 runs (3×3×3 k-mesh, 4 steps): 70 s (48 atoms) and 2.2 min (47 atoms) on 16 vCPUs (Intel Xeon).", "r²SCAN single point, 3 runs (47 atoms): from 73 s (3×3×3 k-mesh, spin-polarised) to 98 s (6×6×6 k-mesh) on 16 vCPUs, summing to 4.1 min.", "r²SCAN single point, 3 runs: from 4 s (6 atoms, 6×6×6 k-mesh) to 63 s (47 atoms, 3×3×3 k-mesh) on 4 vCPUs (Intel Xeon), summing to 92 s.", "Together these used 2.2 vCPU-hours.", "Its runs, timed or not, include those on the perfect crystal, but not any shared ones behind its element's energy."]}}